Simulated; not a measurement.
{"formula": "CeNi4B", "space_group": "P6/mmm", "property": "plasma frequency and Fermi velocity", "method": {"name": "r²SCAN", "program": "The DFT code and BoltzTraP2 26.3.1", "known_error": "In our tests on 28 metals, its plasma frequencies missed the measured ones by 13% in the median and were mostly too high, most of all in the magnets Fe and FeSn, at 1.7 and 2.6 times the measured."}, "notes": ["BoltzTraP2 interpolated the bands from 6916 irreducible k-points. The sums over the Fermi surface are at 300 K, without spin–orbit coupling. The plasma frequency is Drude's, unscreened. All electrons are taken to have one mean free path λ, which isn't calculated. Correlations that make electrons heavier are left out.", "These are the figures of the magnetic order that is given, and can change much with that order.", "Where Ce's 4f states lie at the Fermi level, their correlation can make the real velocity and plasma frequency far lower.", "The remaining notes are on the crystal's structure and ground state.", "A real form can lie above another if it is made at high pressure or temperature. DFT can also misrank two forms, as r²SCAN puts rutile above anatase, and hcp Co above bcc.", "r²SCAN leaves the 4f electron of trivalent Ce at the Fermi level, which can make an insulator a metal. A partly filled 4f shell has several states in r²SCAN, and a calculation can end in one that is up to 0.1 eV per atom above the lowest."], "caution": "The crystal's structure or ground state is in some doubt; see the notes after the results.", "values": {"plasma_frequency_eV": 2.4, "rms_fermi_velocity_1e5_m_per_s": 1.86, "resistivity_times_mean_free_path_1e-16_ohm_m2": 18.1, "lowest_plasma_frequency_eV": 1.88, "highest_plasma_frequency_eV": 3.18, "resistivity_times_mean_free_path_along_best_axis_1e-16_ohm_m2": 11.6, "resistivity_times_mean_free_path_along_worst_axis_1e-16_ohm_m2": 25.3}, "structure": {"cell": {"a": 4.957, "c": 6.965}, "sites": [["Ce", "1a", 0, 0, 0], ["Ce", "1b", 0, 0, 0.5], ["Ni", "2c", "1/3", "2/3", 0], ["Ni", "6i", 0.5, 0, 0.2913], ["B", "2d", "1/3", "2/3", 0.5]], "relaxed_in": "r²SCAN", "starting_structure": "a calculated one from the Materials Project"}, "ground_state": {"method": "r²SCAN", "program": "dft", "energy_above_hull_meV_per_atom": 8, "magnetic_order": "antiferromagnetic", "kind_of_order_is_decided_in_this_method": false}, "notes_on_the_results": {"notes": ["The plasma frequency is 1.88 eV in the ab plane and 3.18 along c, with a root mean square of 2.40. On their own k-mesh, these sums have 0.78 states per eV and atom at the Fermi level.", "The resistivity times λ is 25.3 × 10⁻¹⁶ Ω m² in the ab plane and 11.6 along c, with a harmonic mean of 18.1.", "The remaining notes are on the crystal's structure and ground state.", "The crystal lies 8 meV per atom above another structure of this formula, one built by analogy with a form of NdNi₄B, in space group Imma.", "The magnetic order is undecided, since the lowest states are too close to rank with confidence. DFT often gives a metal weak moments that the real one lacks, so this one's may not be real."]}, "run_times": {"this_property": ["r²SCAN single point with band energies, 65 runs (24 atoms, 400 k-points, spin-polarised): from 78 s (bands at 63 k-points) to 3.2 min (bands at 223 k-points) on 16 vCPUs (AMD EPYC), summing to 2.6 h.", "BoltzTraP2, band interpolation and Boltzmann transport, 6 runs (24 atoms, 40 bands): from 5 s (63 irreducible k-points) to 99 s (2,520 irreducible k-points) on 4 vCPUs (AMD EPYC), summing to 2.5 min.", "BoltzTraP2, band interpolation and Boltzmann transport (24 atoms, 40 bands, 6,916 irreducible k-points): 6.6 min on 32 vCPUs (AMD EPYC).", "Together these used 46 vCPU-hours."]}}